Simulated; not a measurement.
{"formula": "Ba2PtGaN", "space_group": "P2_1/m", "property": "orbital make-up of the electronic states", "method": {"name": "r²SCAN+rVV10, with Löwdin's projections of the states", "program": "our DFT code", "known_error": "In our tests on 61 crystals, our DFT code and VASP agreed within 0.05 eV on a centre and 1 point on a share nine times in ten, but another choice of orbitals often changes a share by 10 to 60% of itself, and typically moves a centre by 0.1 eV, or by 0.3 for an early metal's d and 0.7 for a metal's p."}, "notes": ["Our DFT code projects the states on free atoms' orbitals, made orthogonal by Löwdin's method, and our own script averages over energy, so counts and shares are approximate.", "A shell's centre is the mean energy of the middle 80% of its filled states, over all its element's atoms, and its marks are the means around their 10% and 90% points. Its count includes its share of the bonds, so a formally empty shell has one too.", "What a shell has below the lowest energy that is counted, as in the 2s bands of N, O and F, is left out, so its count can be short.", "Energies are from the Fermi level, and states are counted down to −12 eV, or −17 for Ba 5p and Ga 4s. A shell may have gaps between its marks, so its centre is a mean and needn't be a level. Weight in a distant band can pull a mark far out, and the centre too.", "Densities of states are of both spins, and are converged to about 5%, except beside narrow peaks and in dips. Those at the Fermi level are averaged over about 0.1 eV, so beside a steep edge they take in its tail.", "The rest of the states lies in shells that aren't named, such as most elements' outer s, or in no orbital, as between the atoms. Most metals' empty p shells aren't projected on, so their neighbours' counts and shares take in part of that weight.", "The empty d shell of Ba is projected on for the shares, and not for the counts.", "The d shell of Ba is wide enough to take in part of the neighbours' states, so its weight at the Fermi level can be too high.", "These states are calculated without spin–orbit coupling, which would split Ba 5p and Pt 5d."], "caution": "The crystal's structure or ground state is in some doubt; see the notes after the results.", "values": {"filled_shells": {"Ba 5p": {"electrons_per_atom": 5.9, "centre_eV": -13.84, "lower_mark_eV": -14.8, "upper_mark_eV": -12.7}, "Pt 5d": {"electrons_per_atom": 9.3, "centre_eV": -3.17, "lower_mark_eV": -4.2, "upper_mark_eV": -2.3}, "Ga 4s": {"electrons_per_atom": 1.3, "centre_eV": -6.53, "lower_mark_eV": -11.9, "upper_mark_eV": -1.7}, "Ga 4p": {"electrons_per_atom": 2.0, "centre_eV": -3.04, "lower_mark_eV": -5.2, "upper_mark_eV": -0.5}, "N 2p": {"electrons_per_atom": 4.5, "centre_eV": -2.47, "lower_mark_eV": -4.2, "upper_mark_eV": -1.7}}, "states_at_the_fermi_level_per_eV_per_atom": 0.24, "mean_states_per_eV_per_atom_in_ranges_from_the_fermi_level": {"−1.5 to 0 eV": 0.2, "−0.3 to 0 eV": 0.22, "0 to 0.3 eV": 0.27, "0 to 1.5 eV": 0.47}, "shares_at_the_fermi_level_percent": {"Ba 5d": 37, "Ga 4p": 29, "Pt 5d": 10, "N 2p": 7, "Ga 4s": 3, "the rest": 13}, "states_at_the_fermi_level_per_eV_per_atom_of_its_element": {"Ba 5d": 0.22, "Pt 5d": 0.12, "Ga 4s": 0.031, "Ga 4p": 0.34, "N 2p": 0.087}}, "structure": {"cell": {"a": 6.402, "b": 4.613, "c": 8.341, "beta": 107.7}, "sites": [["Ba", "2e", 0.1006, 0.25, 0.3533], ["Ba", "2e", 0.2475, 0.25, 0.9791], ["Pt", "2e", 0.6135, 0.25, 0.3652], ["Ga", "2e", 0.5387, 0.25, 0.6808], ["N", "2e", 0.8261, 0.25, 0.8428]], "relaxed_in": "r²SCAN+rVV10", "starting_structure": "a calculated one from the Alexandria database"}, "ground_state": {"method": "r²SCAN+rVV10", "program": "our DFT code", "energy_above_hull_meV_per_atom": 22, "magnetic_order": "none"}, "notes_on_the_results": {"notes": ["Within 1.5 eV of the Fermi level the density of states, per eV and atom and averaged over about 0.1 eV, is highest (0.71) at the upper end of that range. Within 1.5 eV of the Fermi level it is lowest (0.15) at −1.15 eV.", "The remaining notes are on the crystal's structure and ground state.", "The crystal's relaxation moved far from the starting structure."]}, "run_times": {"this_property": ["Our DFT code, r²SCAN+rVV10 single point with density of states, 2 runs (10 atoms, 240 k-points, 1,386-point k-mesh for the density of states): 44 to 45 s each on 16 vCPUs (AMD EPYC).", "Of these, the runs added for the analysis of the shells (methods run: r²SCAN+rVV10) used 12 vCPU-minutes.", "Of these, the runs added for the analysis of the Fermi level (methods run: r²SCAN+rVV10) used 12 vCPU-minutes.", "A calculation may also rest on runs that weren't added for it."]}}